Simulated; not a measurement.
{"formula": "CdWSbO6", "space_group": "P4_2nm", "property": "Mössbauer parameters", "of": {"nucleus": "121Sb"}, "method": {"name": "r²SCAN", "program": "dft", "known_error": "In our tests its isomer shifts missed 16 measured ones by 0.5 mm/s on average, and its quadrupole couplings missed 83 measured ones of various elements, three of them Sb's, by 10% in the median."}, "notes": ["The parameters are for atoms at rest. Velocities are for the γ ray of 37.13 keV. They are calculated without the U, on the structure and in the magnetic order that r²SCAN+U gave. The coupling is eQVzz, for the ground level's tabulated quadrupole moment Q of −543 mb (Stone, IAEA, INDC(NDS)-0833, 2021).", "The hyperfine field rests on the calculated magnetic order, leaves out its orbital and dipolar parts, and isn't given as a value. At Sb in Pd₂MnSb it was 15% too large (Phys. Rev. C 13, OSTI 7362589).", "The isomer shift is against InSb, from the density at the nucleus by a straight line that is fitted to the measured shifts of 16 sites. In our tests that line put InSb itself at +0.47 mm/s, and not at zero. How well it ranks similar crystals hasn't been tested.", "Spin–orbit coupling is left out, which can move the gradients at and beside W and Sb. In our tests it moved some heavy elements' by next to nothing, and Bi's in Bi₂Se₃ by over half.", "The gradients are those of the magnetic state, whose order, uneven filling of the orbitals or slight distortion can give a site a gradient or an asymmetry that the structure's symmetry forbids.", "The remaining notes are on the crystal's structure and ground state.", "The gap in r²SCAN+U may be too narrow, but a U on Mo or W can also open a gap in a crystal that is really a metal.", "The magnetic orders were compared without spin–orbit coupling, which is strong on W, and can change which is lowest.", "r²SCAN+U can choose the wrong magnetic order, or give one to a crystal that really has none.", "A U can give moments to a compound with one d electron that really has none, as it does the metal SrVO₃, and VO₂, whose ions really pair."], "caution": "The crystal's structure or ground state is in some doubt; see the notes after the results.", "values": {"sites": {"Sb": {"isomer_shift_mm_per_s": 6.64, "quadrupole_coupling_mm_per_s": 4.94, "Vzz_1e21_V_per_m2": -11.3, "asymmetry": 0.57, "Vzz_axis": "at right angles to c (towards a neighbouring O)", "contact_hyperfine_field_T": null}}}, "structure": {"cell": {"a": 4.757, "c": 9.688}, "sites": [["Cd", "2a", 0, 0, 0], ["W", "2a", 0, 0, 0.3355], ["Sb", "2a", 0, 0, 0.666], ["O", "4c", 0.1779, 0.1779, 0.497], ["O", "4c", 0.2102, 0.2102, 0.1809], ["O", "4c", 0.2166, 0.2166, 0.8125]], "relaxed_in": "r²SCAN+U (U = 3 eV on W)", "starting_structure": "a calculated one from the Alexandria database"}, "ground_state": {"method": "r²SCAN+U", "program": "dft", "energy_above_hull_meV_per_atom": 96, "magnetic_order": "antiferromagnetic"}, "notes_on_the_results": {"notes": ["At Sb the calculation gives a contact hyperfine field of size 65.2 T.", "By Löwdin's projections, Sb's valence shell holds 1.06 s and 1.74 p electrons, of which the p orbital along the axis of Vzz holds 0.58 electrons, and the two across it 0.58 each on average. These counts move charge from anions to cations, so they compare only between sites with like neighbours, and to about 0.03 electron. In our tests an imbalance of under 0.2 electron followed the gradient poorly. In a few test crystals an s electron was worth about −19 mm/s of shift, and a p electron +1.", "The remaining notes are on the crystal's structure and ground state.", "The electrons with a U may settle in several states, and this is the lowest that a search found in this cell."]}, "run_times": {"this_property": ["r²SCAN single point (18 atoms, 75 k-points, spin-polarised): 67 s on 4 vCPUs (Intel Xeon).", "r²SCAN single point, 2 runs (18 atoms, 192 k-points, spin-polarised): 50 to 51 s each on 16 vCPUs (Intel Xeon).", "r²SCAN single point with electric field gradients (18 atoms, 192 k-points, spin-polarised): 40 s on 16 vCPUs (Intel Xeon).", "Together these used 42 vCPU-minutes."]}}